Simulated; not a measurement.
{"formula": "La2YScO", "space_group": "P4/mmm", "property": "optical response and colour of a metal", "method": {"name": "r²SCAN+rVV10", "program": "dft", "known_error": "In our tests on 21 metals, its reflectance near 633 nm missed the measured one by 4 percentage points in the median, but by 19 to 28 in copper, TiN and AuAl₂, and in an earlier test by 38 in VN."}, "notes": ["The spectrum is that of independent particles, without local fields or spin–orbit coupling. The free electrons' damping isn't calculated, but taken as 0.1 eV. The transitions between bands are smeared by 0.1 eV, and their lifetimes, which would smooth peaks and dips, are left out.", "A reflectance is a flat surface's at normal incidence, and the colour is that of its mirror reflection in daylight. They and ε are means over polarisations. The film is free-standing and has that mean ε, and the sunlight is AM1.5G. The sphere is far smaller than the wavelength, and a value for a range is a mean over photon energy.", "r²SCAN+rVV10 misplaces the f levels of La, so the transitions from or to them are unreliable.", "The lowest plasmon is taken as the first energy at which ε₁ rises through zero with an ε₂ under 2, or under 5 if that zero is sharp. The strongest peak of energy loss can lie far higher. Over 8 eV ε₁ often grazes zero, so the plasmon can be many eV wide, and another zero could have counted. Its energy hasn't been tested against measurement."], "structure": {"cell": {"a": 5.423, "c": 4.238}, "sites": [["La", "2e", 0, 0.5, 0.5], ["Y", "1a", 0, 0, 0], ["Sc", "1c", 0.5, 0.5, 0], ["O", "1d", 0.5, 0.5, 0.5]], "relaxed_in": "r²SCAN+rVV10", "starting_structure": "a calculated one from the Alexandria database"}, "values": {"unscreened_plasma_energy_of_free_electrons_eV": 3.89, "least_unscreened_plasma_energy_over_polarisations_eV": 3.71, "polarisation_of_plasmon_and_onset": "along c", "lowest_plasmon_eV": 8.24, "interband_onset_eV": null, "reflectance_percent": {"450 nm": 57, "550 nm": 58, "633 nm": 60, "650 nm": 60}, "permittivity_at_633_nm": {"ε1": -6.5, "ε2": 18}, "interband_ε2": {"0.5 eV": 44, "0.75 eV": 35, "1 eV": 40, "1.25 eV": 33, "1.5 eV": 22, "2 eV": 17, "3 eV": 9.1, "5 eV": 5.8}, "plasmonic_quality_−ε1/ε2_at_633_nm": 0.37, "colour_CIELAB": {"L*": 81, "a*": 1, "b*": 1, "C*": 2}, "sunlight_absorbed_by_an_opaque_piece_percent": 37, "daylight_through_a_10_nm_film_percent": 28, "width_of_hyperbolic_range_eV": 0.0, "absorption_of_a_small_sphere_in_water_um2_per_um3": {"400 to 700 nm": 20, "700 to 1350 nm": 5.3}, "mean_interband_ε2_from_800_to_2500_nm": 34}, "ground_state": {"method": "r²SCAN+rVV10", "program": "dft", "energy_above_hull_meV_per_atom": 36, "magnetic_order": "none"}, "notes_on_the_results": {"notes": ["The free electrons' plasma energy is 3.89 eV (3.7 across c and 4.2 along c). The plasmon is given for light polarised along c, where the crystal conducts best. That polarisation's ε₁ first rises through zero at 4.87 eV, but with an ε₂ of 5.1 that is too damped to count as a plasmon. The lowest zero that is sharp, or has little loss, is the plasmon at 8.24 eV.", "Up to 8 eV, the mean ε₂ of the transitions between bands has a local peak of 6.0 at 4.9 eV. For light polarised along c, the ε₂ of the transitions between bands is already over 1 at 0.3 eV, the lowest energy that is looked at, so no onset is given. A clear window, in which it stays under 1 just above the plasmon, is looked for only where the plasmon lies under 5 eV.", "Between 0.5 and 5 eV, a small sphere of it in water absorbs with its most prominent peak at 3.98 eV, where its cross-section for each volume is 94 μm² per μm³ and ε is −2.3 + 3.6i for the polarisation that absorbs most. The sphere's plasmon needs ε₁ near −3.5 and a small ε₂.", "From 7.19 eV to 7.89 eV, ε₁ is negative for one polarisation and positive for another, and that is the widest of several such stretches. But to count as hyperbolic it has to be larger in size than ε₂ in both, and no such range is 0.05 eV wide. Within that stretch it comes nearest at 7.64 eV, where ε is 0.37 + 2.5i across c and −1.7 + 1.7i along c."]}, "run_times": {"this_property": ["r²SCAN+rVV10 single point with independent-particle optics (5 atoms, 448 k-points, 112-point k-mesh for the optics, 96 bands, k·p interpolation between the k-points): 39 s on 4 vCPUs (AMD EPYC)."]}}